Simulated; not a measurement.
{"formula": "C19H16N4O", "space_group": "Cc", "property": "refractive index and optical absorption", "method": {"name": "r²SCAN+rVV10 by independent particles, moved to HSE06's gap, without excitons, local fields, phonons or spin–orbit coupling", "program": "dft", "known_error": "In our tests on three crystals of molecules or rare-gas atoms the refractive index was 6 to 9% too high, partly because their relaxed cells are denser than the measured ones."}, "notes": ["Local fields, which are strong in a molecule or a molecular ion, would lower the index most along its bonds, and can halve the birefringence, though they hardly changed a carbonate's.", "The onsets rest on HSE06's gap, which is too narrow in such crystals, and leave out excitons, which lower a real edge and so take back much of that error, or reverse it. In our two tests, that gap lay 0.3 and 0.4 eV above the measured edge of absorption.", "Coordinates of k are in the reciprocal axes of the conventional cell.", "The remaining notes are on the crystal's structure and ground state.", "In a crystal of molecules, the gap in r²SCAN+rVV10 was typically 35 to 45% narrower than by G₀W₀ in our tests."], "values": {"refractive_index_at_long_wavelengths": 1.85, "electronic_permittivity": 3.41, "refractive_index_at_589_nm": 1.93, "refractive_index_at_589_nm_by_polarisation": {"at 26° from c": 1.74, "along b": 1.98, "at 37° from a": 2.06}, "birefringence_at_long_wavelengths": 0.26, "birefringence_at_589_nm": 0.316, "abbe_number": 12, "onset_of_direct_absorption_at_1_per_μm_eV": 3.66, "onset_above_band_gap_eV": 0.0, "onset_of_direct_absorption_at_10_per_μm_eV": 3.69, "direct_absorption_at_589_nm_per_μm": 0, "efficiency_of_an_ideal_solar_cell_0.5_μm_thick_by_direct_absorption_percent": 0.7}, "structure": {"cell": {"a": 13.809, "b": 14.452, "c": 7.975, "beta": 101.12}, "sites": [["C", "4a", 0, 0.0185, 0], ["C", "4a", 0.0061, 0.3452, 0.0685], ["C", "4a", 0.0144, 0.4095, 0.9413], ["C", "4a", 0.0147, 0.2523, 0.2993], ["C", "4a", 0.0607, 0.1061, 0.6534], ["C", "4a", 0.0598, 0.328, 0.2392], ["C", "4a", 0.0811, 0.1886, 0.7456], ["C", "4a", 0.1397, 0.0454, 0.6394], ["C", "4a", 0.1375, 0.3779, 0.344], ["C", "4a", 0.1783, 0.2088, 0.8192], ["C", "4a", 0.2373, 0.0661, 0.7111], ["C", "4a", 0.2555, 0.1484, 0.8013], ["C", "4a", 0.3029, 0.4386, 0.885], ["C", "4a", 0.3592, 0.223, 0.3867], ["C", "4a", 0.3688, 0.1579, 0.2629], ["C", "4a", 0.3696, 0.3978, 0.0399], ["C", "4a", 0.4292, 0.2213, 0.5375], ["C", "4a", 0.4461, 0.0932, 0.2889], ["C", "4a", 0.4722, 0.4361, 0.0621], ["H", "4a", 0.0226, 0.2364, 0.7592], ["H", "4a", 0.0341, 0.218, 0.4214], ["H", "4a", 0.0732, 0.46, 0.9618], ["H", "4a", 0.1379, 0.0825, 0.0064], ["H", "4a", 0.1565, 0.3561, 0.4782], ["H", "4a", 0.1944, 0.2727, 0.8905], ["H", "4a", 0.2542, 0.468, 0.5429], ["H", "4a", 0.2969, 0.0198, 0.6979], ["H", "4a", 0.2993, 0.2728, 0.3665], ["H", "4a", 0.3155, 0.1573, 0.1438], ["H", "4a", 0.3311, 0.1662, 0.8574], ["H", "4a", 0.3375, 0.4093, 0.1535], ["H", "4a", 0.3711, 0.3227, 0.0211], ["H", "4a", 0.3896, 0.3286, 0.6985], ["H", "4a", 0.4527, 0.0443, 0.1884], ["H", "4a", 0.4559, 0.4293, 0.4243], ["O", "4a", 0.3019, 0.4089, 0.738], ["N", "4a", 0.1, 0.03, 0.0474], ["N", "4a", 0.182, 0.4476, 0.2899], ["N", "4a", 0.2478, 0.4903, 0.418], ["N", "4a", 0.438, 0.2773, 0.6795]], "relaxed_in": "r²SCAN+rVV10", "starting_structure": "a measured one from the Crystallography Open Database"}, "ground_state": {"method": "r²SCAN+rVV10", "program": "dft", "energy_above_hull_meV_per_atom": 196, "magnetic_order": "none"}, "notes_on_the_results": {"notes": ["Every transition is moved up by 0.73 eV, which makes the least direct gap 3.66 eV, as in HSE06. That is also its band gap.", "The transition across r²SCAN+rVV10's least direct gap, at the zone-boundary point k = (0, 1, 0), is weak: its Kane energy 2|p|²/m is 0.76 eV, as a mean over polarisations. The first transition at that point whose mean Kane energy is 1 eV or more lies 0.10 eV higher. But absorption is strong just above that gap, so the transition across the least direct gap doesn't describe the edge.", "Some polarisation reaches 1 per μm at 3.66 eV, and at 3.75 eV all of them do, a spread of 0.09 eV. The first polarisation lies along b and the last at 4° from c, 90° apart.", "Up to 11 eV, the mean ε₂, smoothed by 0.1 eV, has 5 peaks, of which the lowest in energy and the most prominent are 6.3 at 3.8 eV, 3.4 at 4.6 eV, 5.7 at 5.3 eV and 2.5 at 6.1 eV."]}, "run_times": {"this_property": ["HSE06 single point with band energies (80 atoms, 12 k-points, bands at 3 k-points): 63 s on 32 vCPUs (Intel Xeon).", "r²SCAN+rVV10 single point with independent-particle optics (80 atoms, 24 k-points, 12-point k-mesh for the optics, 309 bands, k·p interpolation between the k-points): 2.5 min on 16 vCPUs (Intel Xeon).", "r²SCAN+rVV10 single point with independent-particle optics (80 atoms, 24 k-points, 1 k-point for the optics, 111 empty bands): 90 s on 16 vCPUs (Intel Xeon).", "Together these used 97 vCPU-minutes."]}}